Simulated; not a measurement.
{"material": "amorphous Sc₀.₈Nd₀.₂O₁.₂₉N₀.₁₄ on 4H-SiC", "family": "amorphous insulators on GaN and silicon carbide", "design": {"channel": "4H-SiC", "host": "Sc", "guest": "Nd", "share": 0.2, "nitrogen": 0.1}, "what": "one periodic stack of amorphous Sc₀.₈Nd₀.₂O₁.₂₉N₀.₁₄ and 4H-SiC(0001), with two interfaces", "formula": "Nd8Sc33C120H24N7O63Si120", "method": "Quenched from the melt with the learned potential PET-MAD, and partly relaxed in r²SCAN (our DFT code) with the channel's inner planes held. The barriers use this stack's line-up, HSE06 edges for the channel, and dielectric-dependent PBE0 edges for the vibrating glass. The channel is two mirrored halves, whose backs are capped with hydrogen and face each other across a gap.", "check_against_measurements": {"summary": "Barriers for holes were compared with 18 photoemission values from three groups, mostly of simple oxides on GaN. A change of insulator within one group's values was 0.63 eV off, against 1.03 eV for predicting no change, but among the metal oxides alone it was hardly better than predicting no change. Barriers for electrons failed the same check (1.6 eV off, no better than no change), and oxynitrides, the interface's own dipole and the other properties are unchecked.", "properties": {"barrier for holes": {"bar": "missed, with an error in a change of 0.63 eV, where 0.5 was allowed and predicting no change gives 1.03", "least_change_taken_as_resolved": "0.65 eV"}}, "failed": {"barrier for electrons": "an error in a change of 1.63 eV, against a bar of 0.50 and 1.60 for predicting no change"}}, "known_limit": "Against 12 measured cases on GaN and SiC, ten of this method's conduction edges were within about 0.8 eV, as often high as low. MgO's was about 3 eV too low, and that of an oxide of Al and Ti 1.5 eV too high. So a change in the barrier for electrons between insulators was no better than predicting none. Where our DFT code holds a lanthanide's 4f shell in the core, it uses pslibrary's PAW files with an added f projector. That projector was set by agreement with VASP, so a repeat in VASP isn't wholly independent.", "caveats": ["The learned potential treated Nd as La. DFT has Nd with its 4f shell in the core, so the edges leave out any 4f levels.", "By our own rule, a cell is partly crystallised if its cations' strongest Bragg peak is over half a perfect crystal's. Glassy ones have 0.15 to 0.4 of it, and some lie between.", "The hybrid's gaps of these glasses can miss those of real films by about 2 eV either way. Silica's is 9.9 eV against a measured 8.9 (Afanas'ev and Stesmans, 2000), and MgO's barriers on GaN are 2.3 eV for holes and 0.1 for electrons, against a measured 1.2 and 2.8 (Supardan and colleagues, 2019)."], "quench_ps": 13.8, "partly_crystallised": false, "strongest_bragg_peak_of_the_cations": 0.202, "barriers_ev": {"electrons": 0.171, "holes": 1.477}, "r2scan_gap_at_one_k_point_ev": 1.756, "largest_force_left_ev_angstrom": 0.153, "structure_from_learned_potential": {"lattice_angstrom": [[9.228, 5.328, 0.0], [-9.228, 5.328, 0.0], [0.0, 0.0, 46.623]], "sites_fractional": [["Si", 0.0007, 0.504, 0.5891], ["Si", 0.1664, 0.8383, 0.5878], ["Si", 0.0009, 0.0061, 0.5872], ["Si", 0.1713, 0.3419, 0.5886], ["Si", 0.3337, 0.6748, 0.5878], ["Si", 0.3336, 0.1712, 0.5879], ["Si", 0.5019, 0.5053, 0.5872], ["Si", 0.6672, 0.8392, 0.5868], ["Si", 0.4988, 0.0066, 0.5882], ["Si", 0.6651, 0.3368, 0.5882], ["Si", 0.835, 0.6723, 0.5875], ["Si", 0.8356, 0.1741, 0.5865], ["C", 0.1656, 0.6708, 0.5747], ["C", 0.3319, 0.0038, 0.5742], ["C", 0.1679, 0.1726, 0.5747], ["C", 0.336, 0.5076, 0.5746], ["C", 0.5006, 0.8394, 0.5743], ["C", 0.4996, 0.337, 0.5742], ["C", 0.6689, 0.6721, 0.5742], ["C", 0.8344, 0.0052, 0.5739], ["C", 0.6668, 0.1717, 0.5742], ["C", 0.8335, 0.5037, 0.5752], ["C", 0.0005, 0.8381, 0.5743], ["C", 0.0035, 0.3401, 0.5746], ["Si", 0.1663, 0.6672, 0.534], ["Si", 0.3329, 0.0005, 0.5339], ["Si", 0.1669, 0.1678, 0.534], ["Si", 0.3336, 0.5012, 0.534], ["Si", 0.4999, 0.8343, 0.5338], ["Si", 0.4998, 0.3336, 0.5338], ["Si", 0.667, 0.6675, 0.5336], ["Si", 0.8335, 0.0008, 0.5335], ["Si", 0.6665, 0.1676, 0.5338], ["Si", 0.8334, 0.5003, 0.5342], ["Si", 0.0002, 0.834, 0.5337], ["Si", 0.0009, 0.3348, 0.534], ["C", 0.1667, 0.5, 0.5204], ["C", 0.3333, 0.8333, 0.5204], ["C", 0.1667, 1.0, 0.5204], ["C", 0.3333, 0.3333, 0.5204], ["C", 0.5, 0.6667, 0.5204], ["C", 0.5, 0.1667, 0.5204], ["C", 0.6667, 0.5, 0.5204], ["C", 0.8333, 0.8333, 0.5204], ["C", 0.6667, 1.0, 0.5204], ["C", 0.8333, 0.3333, 0.5204], ["C", 0.0, 0.6667, 0.5204], ["C", 0.0, 0.1667, 0.5204], ["Si", 0.1667, 0.5, 0.4798], ["Si", 0.3333, 0.8333, 0.4798], ["Si", 0.1667, 1.0, 0.4798], ["Si", 0.3333, 0.3333, 0.4798], ["Si", 0.5, 0.6667, 0.4798], ["Si", 0.5, 0.1667, 0.4798], ["Si", 0.6667, 0.5, 0.4798], ["Si", 0.8333, 0.8333, 0.4798], ["Si", 0.6667, 1.0, 0.4798], ["Si", 0.8333, 0.3333, 0.4798], ["Si", 0.0, 0.6667, 0.4798], ["Si", 0.0, 0.1667, 0.4798], ["C", 0.1667, 0.6667, 0.4662], ["C", 0.3333, 0.0, 0.4662], ["C", 0.1667, 0.1667, 0.4662], ["C", 0.3333, 0.5, 0.4662], ["C", 0.5, 0.8333, 0.4662], ["C", 0.5, 0.3333, 0.4662], ["C", 0.6667, 0.6667, 0.4662], ["C", 0.8333, 0.0, 0.4662], ["C", 0.6667, 0.1667, 0.4662], ["C", 0.8333, 0.5, 0.4662], ["C", 0.0, 0.8333, 0.4662], ["C", 0.0, 0.3333, 0.4662], ["Si", 0.1667, 0.6667, 0.4258], ["Si", 0.3333, 0.0, 0.4258], ["Si", 0.1667, 0.1667, 0.4258], ["Si", 0.3333, 0.5, 0.4258], ["Si", 0.5, 0.8333, 0.4258], ["Si", 0.5, 0.3333, 0.4258], ["Si", 0.6667, 0.6667, 0.4258], ["Si", 0.8333, 0.0, 0.4258], ["Si", 0.6667, 0.1667, 0.4258], ["Si", 0.8333, 0.5, 0.4258], ["Si", 0.0, 0.8333, 0.4258], ["Si", 0.0, 0.3333, 0.4258], ["C", 1.0, 0.5, 0.4124], ["C", 0.1667, 0.8333, 0.4124], ["C", 0.0, 0.0, 0.4124], ["C", 0.1667, 0.3333, 0.4124], ["C", 0.3333, 0.6667, 0.4124], ["C", 0.3333, 0.1667, 0.4124], ["C", 0.5, 0.5, 0.4124], ["C", 0.6667, 0.8333, 0.4124], ["C", 0.5, 1.0, 0.4124], ["C", 0.6667, 0.3333, 0.4124], ["C", 0.8333, 0.6667, 0.4124], ["C", 0.8333, 0.1667, 0.4124], ["Si", 1.0, 0.5, 0.3718], ["Si", 0.1667, 0.8333, 0.3718], ["Si", 0.0, 0.0, 0.3718], ["Si", 0.1667, 0.3333, 0.3718], ["Si", 0.3333, 0.6667, 0.3718], ["Si", 0.3333, 0.1667, 0.3718], ["Si", 0.5, 0.5, 0.3718], ["Si", 0.6667, 0.8333, 0.3718], ["Si", 0.5, 1.0, 0.3718], ["Si", 0.6667, 0.3333, 0.3718], ["Si", 0.8333, 0.6667, 0.3718], ["Si", 0.8333, 0.1667, 0.3718], ["C", 0.1667, 0.6667, 0.3582], ["C", 0.3333, 0.0, 0.3582], ["C", 0.1667, 0.1667, 0.3582], ["C", 0.3333, 0.5, 0.3582], ["C", 0.5, 0.8333, 0.3582], ["C", 0.5, 0.3333, 0.3582], ["C", 0.6667, 0.6667, 0.3582], ["C", 0.8333, 0.0, 0.3582], ["C", 0.6667, 0.1667, 0.3582], ["C", 0.8333, 0.5, 0.3582], ["C", 0.0, 0.8333, 0.3582], ["C", 0.0, 0.3333, 0.3582], ["H", 0.1667, 0.6667, 0.3353], ["H", 0.3333, 0.0, 0.3353], ["H", 0.1667, 0.1667, 0.3353], ["H", 0.3333, 0.5, 0.3353], ["H", 0.5, 0.8333, 0.3353], ["H", 0.5, 0.3333, 0.3353], ["H", 0.6667, 0.6667, 0.3353], ["H", 0.8333, 0.0, 0.3353], ["H", 0.6667, 0.1667, 0.3353], ["H", 0.8333, 0.5, 0.3353], ["H", 0.0, 0.8333, 0.3353], ["H", 0.0, 0.3333, 0.3353], ["Si", 0.002, 0.5034, 0.9989], ["Si", 0.1634, 0.8355, 0.0008], ["Si", 0.9993, 0.0003, 0.9993], ["Si", 0.1672, 0.3367, 0.0057], ["Si", 0.3312, 0.6685, 0.9976], ["Si", 0.3372, 0.1648, 0.0003], ["Si", 0.4978, 0.4968, 0.9992], ["Si", 0.6655, 0.8325, 0.9997], ["Si", 0.4971, 0.9977, 0.9975], ["Si", 0.6669, 0.3321, 0.9969], ["Si", 0.834, 0.6666, 0.9978], ["Si", 0.8352, 0.168, 0.9988], ["C", 0.1668, 0.6684, 0.0134], ["C", 0.3338, 0.9996, 0.0139], ["C", 0.1684, 0.1671, 0.0133], ["C", 0.335, 0.5038, 0.0137], ["C", 0.4992, 0.833, 0.0128], ["C", 0.5017, 0.3333, 0.0129], ["C", 0.6656, 0.6649, 0.0124], ["C", 0.8332, 0.0004, 0.013], ["C", 0.6665, 0.1661, 0.012], ["C", 0.8323, 0.4991, 0.0121], ["C", 0.9965, 0.8341, 0.0137], ["C", 0.9988, 0.3344, 0.0137], ["Si", 0.1669, 0.6672, 0.0536], ["Si", 0.3341, 0.9999, 0.0539], ["Si", 0.167, 0.1662, 0.0544], ["Si", 0.3341, 0.5014, 0.0543], ["Si", 0.4996, 0.8335, 0.0533], ["Si", 0.5012, 0.3336, 0.0535], ["Si", 0.6667, 0.6662, 0.0533], ["Si", 0.8327, 0.9996, 0.0536], ["Si", 0.6663, 0.1665, 0.0529], ["Si", 0.8328, 0.4998, 0.053], ["Si", 0.9987, 0.8329, 0.0538], ["Si", 0.9992, 0.3336, 0.0544], ["C", 0.1667, 0.5, 0.0674], ["C", 0.3333, 0.8333, 0.0674], ["C", 0.1667, 1.0, 0.0674], ["C", 0.3333, 0.3333, 0.0674], ["C", 0.5, 0.6667, 0.0674], ["C", 0.5, 0.1667, 0.0674], ["C", 0.6667, 0.5, 0.0674], ["C", 0.8333, 0.8333, 0.0674], ["C", 0.6667, 1.0, 0.0674], ["C", 0.8333, 0.3333, 0.0674], ["C", 0.0, 0.6667, 0.0674], ["C", 0.0, 0.1667, 0.0674], ["Si", 0.1667, 0.5, 0.108], ["Si", 0.3333, 0.8333, 0.108], ["Si", 0.1667, 1.0, 0.108], ["Si", 0.3333, 0.3333, 0.108], ["Si", 0.5, 0.6667, 0.108], ["Si", 0.5, 0.1667, 0.108], ["Si", 0.6667, 0.5, 0.108], ["Si", 0.8333, 0.8333, 0.108], ["Si", 0.6667, 1.0, 0.108], ["Si", 0.8333, 0.3333, 0.108], ["Si", 0.0, 0.6667, 0.108], ["Si", 0.0, 0.1667, 0.108], ["C", 0.1667, 0.6667, 0.1215], ["C", 0.3333, 0.0, 0.1215], ["C", 0.1667, 0.1667, 0.1215], ["C", 0.3333, 0.5, 0.1215], ["C", 0.5, 0.8333, 0.1215], ["C", 0.5, 0.3333, 0.1215], ["C", 0.6667, 0.6667, 0.1215], ["C", 0.8333, 0.0, 0.1215], ["C", 0.6667, 0.1667, 0.1215], ["C", 0.8333, 0.5, 0.1215], ["C", 0.0, 0.8333, 0.1215], ["C", 0.0, 0.3333, 0.1215], ["Si", 0.1667, 0.6667, 0.162], ["Si", 0.3333, 0.0, 0.162], ["Si", 0.1667, 0.1667, 0.162], ["Si", 0.3333, 0.5, 0.162], ["Si", 0.5, 0.8333, 0.162], ["Si", 0.5, 0.3333, 0.162], ["Si", 0.6667, 0.6667, 0.162], ["Si", 0.8333, 0.0, 0.162], ["Si", 0.6667, 0.1667, 0.162], ["Si", 0.8333, 0.5, 0.162], ["Si", 0.0, 0.8333, 0.162], ["Si", 0.0, 0.3333, 0.162], ["C", 1.0, 0.5, 0.1754], ["C", 0.1667, 0.8333, 0.1754], ["C", 0.0, 0.0, 0.1754], ["C", 0.1667, 0.3333, 0.1754], ["C", 0.3333, 0.6667, 0.1754], ["C", 0.3333, 0.1667, 0.1754], ["C", 0.5, 0.5, 0.1754], ["C", 0.6667, 0.8333, 0.1754], ["C", 0.5, 1.0, 0.1754], ["C", 0.6667, 0.3333, 0.1754], ["C", 0.8333, 0.6667, 0.1754], ["C", 0.8333, 0.1667, 0.1754], ["Si", 1.0, 0.5, 0.216], ["Si", 0.1667, 0.8333, 0.216], ["Si", 0.0, 0.0, 0.216], ["Si", 0.1667, 0.3333, 0.216], ["Si", 0.3333, 0.6667, 0.216], ["Si", 0.3333, 0.1667, 0.216], ["Si", 0.5, 0.5, 0.216], ["Si", 0.6667, 0.8333, 0.216], ["Si", 0.5, 1.0, 0.216], ["Si", 0.6667, 0.3333, 0.216], ["Si", 0.8333, 0.6667, 0.216], ["Si", 0.8333, 0.1667, 0.216], ["C", 0.1667, 0.6667, 0.2295], ["C", 0.3333, 0.0, 0.2295], ["C", 0.1667, 0.1667, 0.2295], ["C", 0.3333, 0.5, 0.2295], ["C", 0.5, 0.8333, 0.2295], ["C", 0.5, 0.3333, 0.2295], ["C", 0.6667, 0.6667, 0.2295], ["C", 0.8333, 0.0, 0.2295], ["C", 0.6667, 0.1667, 0.2295], ["C", 0.8333, 0.5, 0.2295], ["C", 0.0, 0.8333, 0.2295], ["C", 0.0, 0.3333, 0.2295], ["H", 0.1667, 0.6667, 0.2525], ["H", 0.3333, 0.0, 0.2525], ["H", 0.1667, 0.1667, 0.2525], ["H", 0.3333, 0.5, 0.2525], ["H", 0.5, 0.8333, 0.2525], ["H", 0.5, 0.3333, 0.2525], ["H", 0.6667, 0.6667, 0.2525], ["H", 0.8333, 0.0, 0.2525], ["H", 0.6667, 0.1667, 0.2525], ["H", 0.8333, 0.5, 0.2525], ["H", 0.0, 0.8333, 0.2525], ["H", 0.0, 0.3333, 0.2525], ["O", 0.3633, 0.9719, 0.9062], ["Sc", 0.383, 0.5004, 0.7788], ["O", 0.8379, 0.178, 0.6216], ["O", 0.5114, 0.5012, 0.7372], ["Sc", 0.0011, 0.6626, 0.6498], ["O", 0.9996, 0.718, 0.7316], ["O", 0.6577, 0.3233, 0.9617], ["O", 0.1812, 0.3537, 0.6234], ["O", 0.0028, 0.8663, 0.6749], ["O", 0.7435, 0.935, 0.9105], ["O", 0.3954, 0.2076, 0.739], ["Sc", 0.7402, 0.3491, 0.6966], ["O", 0.9861, 0.0135, 0.7883], ["N", 0.0728, 0.1093, 0.9036], ["Sc", 0.3356, 0.7734, 0.8181], ["Sc", 0.8144, 0.0235, 0.7631], ["O", 0.8393, 0.6779, 0.6235], ["O", 0.1318, 0.7468, 0.8083], ["O", 0.5135, 0.513, 0.6221], ["Sc", 0.8316, 0.8567, 0.6505], ["O", 0.6732, 0.6818, 0.6721], ["O", 0.2917, 0.8225, 0.7338], ["O", 0.8326, 0.5394, 0.6757], ["Nd", 0.1972, 0.2425, 0.9423], ["O", 0.7533, 0.4003, 0.7388], ["O", 0.3326, 0.1685, 0.6233], ["Nd", 0.0147, 0.2947, 0.6584], ["Sc", 0.4886, 0.1608, 0.9361], ["O", 0.3888, 0.2538, 0.9096], ["O", 0.7715, 0.8833, 0.7285], ["Sc", 0.1578, 0.5704, 0.7115], ["O", 0.6575, 0.1519, 0.9091], ["Sc", 0.4507, 0.0163, 0.7604], ["Sc", 0.1278, 0.7307, 0.7639], ["O", 0.274, 0.4843, 0.6966], ["Sc", 0.6826, 0.0228, 0.9417], ["O", 0.0908, 0.7181, 0.9117], ["O", 0.643, 0.0553, 0.741], ["Sc", 0.6588, 0.9713, 0.7039], ["Sc", 0.2043, 0.1208, 0.7627], ["N", 0.3317, 0.6676, 0.9609], ["Sc", 0.3731, 0.3367, 0.707], ["O", 0.0335, 0.4137, 0.8923], ["Sc", 0.4912, 0.654, 0.9426], ["O", 0.7046, 0.0569, 0.8494], ["O", 0.2054, 0.3156, 0.7724], ["Sc", 0.3361, 0.8525, 0.65], ["N", 0.4944, 0.0135, 0.6246], ["O", 0.1644, 0.703, 0.678], ["O", 0.2452, 0.1566, 0.8112], ["Nd", 0.8818, 0.4877, 0.926], ["O", 0.0945, 0.5264, 0.7535], ["O", 0.0008, 0.0039, 0.6226], ["O", 0.9568, 0.3917, 0.7033], ["Sc", 0.2187, 0.1642, 0.8728], ["Sc", 0.1641, 0.8745, 0.7065], ["Nd", 0.8928, 0.8457, 0.927], ["O", 0.477, 0.4889, 0.9643], ["O", 0.7293, 0.5692, 0.9041], ["Sc", 0.4959, 0.1796, 0.6522], ["N", 0.4879, 0.9927, 0.9606], ["O", 0.8474, 0.1709, 0.9639], ["O", 0.2395, 0.96, 0.7755], ["Sc", 0.5242, 0.4506, 0.8939], ["O", 0.5549, 0.206, 0.7866], ["O", 0.9465, 0.1697, 0.7358], ["Sc", 0.5696, 0.3611, 0.76], ["O", 0.1588, 0.191, 0.6801], ["Sc", 0.2035, 0.8378, 0.88], ["O", 0.0111, 0.0164, 0.9645], ["Sc", 0.6716, 0.0218, 0.6443], ["O", 0.1566, 0.8433, 0.9665], ["O", 0.333, 0.6896, 0.623], ["O", 0.0062, 0.4976, 0.9648], ["Sc", 0.9792, 0.0493, 0.706], ["Nd", 0.7644, 0.6612, 0.717], ["Sc", 0.4521, 0.2754, 0.8234], ["O", 0.5051, 0.9326, 0.7942], ["O", 0.3254, 0.5864, 0.8098], ["Nd", 0.8965, 0.1633, 0.884], ["O", 0.1606, 0.8365, 0.6237], ["Nd", 0.2469, 0.516, 0.8688], ["O", 0.6659, 0.8324, 0.9639], ["Sc", 0.1221, 0.9358, 0.8138], ["O", 0.6523, 0.3391, 0.6236], ["O", 0.5172, 0.4412, 0.7943], ["Sc", 0.5301, 0.0196, 0.8751], ["Sc", 0.1666, 0.0522, 0.6513], ["O", 0.8606, 0.203, 0.7893], ["O", 0.0965, 0.2505, 0.8482], ["O", 0.4094, 0.367, 0.8566], ["Sc", 0.0691, 0.2163, 0.8068], ["O", 0.6733, 0.8479, 0.6223], ["N", 0.5336, 0.3559, 0.6805], ["Sc", 0.9145, 0.3381, 0.749], ["O", 0.3377, 0.1639, 0.9653], ["O", 0.1161, 0.012, 0.7272], ["Nd", 0.4294, 0.6077, 0.6581], ["O", 0.1447, 0.9592, 0.8558], ["Sc", 0.663, 0.505, 0.6491], ["Sc", 0.2785, 0.8119, 0.9414], ["O", 0.9996, 0.5081, 0.6245], ["O", 0.8387, 0.6706, 0.9631], ["O", 0.5045, 0.8518, 0.6737], ["N", 0.3474, 0.7901, 0.8604], ["O", 0.3118, 0.0097, 0.6727], ["N", 0.8299, 0.0239, 0.6738], ["Sc", 0.6498, 0.1198, 0.8145], ["O", 0.6572, 0.1571, 0.6764], ["O", 0.4123, 0.5484, 0.9047], ["O", 0.516, 0.1475, 0.8438]]}, "structure_after_r2scan": {"lattice_angstrom": [[9.228, 5.328, 0.0], [-9.228, 5.328, 0.0], [0.0, 0.0, 46.623]], "sites_fractional": [["Si", 0.9999, 0.4991, 0.5888], ["Si", 0.1658, 0.8339, 0.5879], ["Si", 1.0, 0.0018, 0.5874], ["Si", 0.1717, 0.3388, 0.5893], ["Si", 0.3333, 0.67, 0.5875], ["Si", 0.3332, 0.167, 0.5882], ["Si", 0.5014, 0.5005, 0.587], ["Si", 0.6664, 0.8342, 0.5867], ["Si", 0.4985, 0.0015, 0.5884], ["Si", 0.6644, 0.3316, 0.5882], ["Si", 0.834, 0.6671, 0.5873], ["Si", 0.8361, 0.1702, 0.5871], ["C", 0.1652, 0.6672, 0.5747], ["C", 0.3317, 0.0002, 0.5745], ["C", 0.1675, 0.1691, 0.5752], ["C", 0.3357, 0.5036, 0.5746], ["C", 0.5002, 0.8352, 0.5742], ["C", 0.4991, 0.3326, 0.5743], ["C", 0.6682, 0.6679, 0.5741], ["C", 0.8339, 0.0016, 0.5741], ["C", 0.6672, 0.1677, 0.5745], ["C", 0.8326, 0.4992, 0.5751], ["C", 0.9999, 0.8343, 0.5745], ["C", 0.0033, 0.3358, 0.5748], ["Si", 0.1662, 0.6666, 0.534], ["Si", 0.3329, 0.9998, 0.534], ["Si", 0.1668, 0.1673, 0.5342], ["Si", 0.3335, 0.5005, 0.534], ["Si", 0.4999, 0.8338, 0.5338], ["Si", 0.4996, 0.3327, 0.5339], ["Si", 0.667, 0.6668, 0.5336], ["Si", 0.8335, 0.0003, 0.5337], ["Si", 0.6665, 0.1668, 0.534], ["Si", 0.8331, 0.4995, 0.5342], ["Si", 0.0001, 0.8334, 0.5338], ["Si", 0.0008, 0.334, 0.5341], ["C", 0.1667, 0.5, 0.5204], ["C", 0.3333, 0.8333, 0.5204], ["C", 0.1667, 1.0, 0.5204], ["C", 0.3333, 0.3333, 0.5204], ["C", 0.5, 0.6667, 0.5204], ["C", 0.5, 0.1667, 0.5204], ["C", 0.6667, 0.5, 0.5204], ["C", 0.8333, 0.8333, 0.5204], ["C", 0.6667, 1.0, 0.5204], ["C", 0.8333, 0.3333, 0.5204], ["C", 0.0, 0.6667, 0.5204], ["C", 0.0, 0.1667, 0.5204], ["Si", 0.1667, 0.5, 0.4798], ["Si", 0.3333, 0.8333, 0.4798], ["Si", 0.1667, 1.0, 0.4798], ["Si", 0.3333, 0.3333, 0.4798], ["Si", 0.5, 0.6667, 0.4798], ["Si", 0.5, 0.1667, 0.4798], ["Si", 0.6667, 0.5, 0.4798], ["Si", 0.8333, 0.8333, 0.4798], ["Si", 0.6667, 1.0, 0.4798], ["Si", 0.8333, 0.3333, 0.4798], ["Si", 0.0, 0.6667, 0.4798], ["Si", 0.0, 0.1667, 0.4798], ["C", 0.1667, 0.6667, 0.4662], ["C", 0.3333, 0.0, 0.4662], ["C", 0.1667, 0.1667, 0.4662], ["C", 0.3333, 0.5, 0.4662], ["C", 0.5, 0.8333, 0.4662], ["C", 0.5, 0.3333, 0.4662], ["C", 0.6667, 0.6667, 0.4662], ["C", 0.8333, 0.0, 0.4662], ["C", 0.6667, 0.1667, 0.4662], ["C", 0.8333, 0.5, 0.4662], ["C", 0.0, 0.8333, 0.4662], ["C", 0.0, 0.3333, 0.4662], ["Si", 0.1667, 0.6667, 0.4258], ["Si", 0.3333, 0.0, 0.4258], ["Si", 0.1667, 0.1667, 0.4258], ["Si", 0.3333, 0.5, 0.4258], ["Si", 0.5, 0.8333, 0.4258], ["Si", 0.5, 0.3333, 0.4258], ["Si", 0.6667, 0.6667, 0.4258], ["Si", 0.8333, 0.0, 0.4258], ["Si", 0.6667, 0.1667, 0.4258], ["Si", 0.8333, 0.5, 0.4258], ["Si", 0.0, 0.8333, 0.4258], ["Si", 0.0, 0.3333, 0.4258], ["C", 1.0, 0.5, 0.4124], ["C", 0.1667, 0.8333, 0.4124], ["C", 0.0, 0.0, 0.4124], ["C", 0.1667, 0.3333, 0.4124], ["C", 0.3333, 0.6667, 0.4124], ["C", 0.3333, 0.1667, 0.4124], ["C", 0.5, 0.5, 0.4124], ["C", 0.6667, 0.8333, 0.4124], ["C", 0.5, 1.0, 0.4124], ["C", 0.6667, 0.3333, 0.4124], ["C", 0.8333, 0.6667, 0.4124], ["C", 0.8333, 0.1667, 0.4124], ["Si", 1.0, 0.5, 0.3718], ["Si", 0.1667, 0.8333, 0.3718], ["Si", 0.0, 0.0, 0.3718], ["Si", 0.1667, 0.3333, 0.3718], ["Si", 0.3333, 0.6667, 0.3718], ["Si", 0.3333, 0.1667, 0.3718], ["Si", 0.5, 0.5, 0.3718], ["Si", 0.6667, 0.8333, 0.3718], ["Si", 0.5, 1.0, 0.3718], ["Si", 0.6667, 0.3333, 0.3718], ["Si", 0.8333, 0.6667, 0.3718], ["Si", 0.8333, 0.1667, 0.3718], ["C", 0.1667, 0.6667, 0.3582], ["C", 0.3333, 0.0, 0.3582], ["C", 0.1667, 0.1667, 0.3582], ["C", 0.3333, 0.5, 0.3582], ["C", 0.5, 0.8333, 0.3582], ["C", 0.5, 0.3333, 0.3582], ["C", 0.6667, 0.6667, 0.3582], ["C", 0.8333, 0.0, 0.3582], ["C", 0.6667, 0.1667, 0.3582], ["C", 0.8333, 0.5, 0.3582], ["C", 0.0, 0.8333, 0.3582], ["C", 0.0, 0.3333, 0.3582], ["H", 0.1667, 0.6667, 0.3353], ["H", 0.3333, 0.0, 0.3353], ["H", 0.1667, 0.1667, 0.3353], ["H", 0.3333, 0.5, 0.3353], ["H", 0.5, 0.8333, 0.3353], ["H", 0.5, 0.3333, 0.3353], ["H", 0.6667, 0.6667, 0.3353], ["H", 0.8333, 0.0, 0.3353], ["H", 0.6667, 0.1667, 0.3353], ["H", 0.8333, 0.5, 0.3353], ["H", 0.0, 0.8333, 0.3353], ["H", 0.0, 0.3333, 0.3353], ["Si", 0.0013, 0.5026, 0.9987], ["Si", 0.1628, 0.8344, 0.0004], ["Si", 0.9996, 0.9998, 0.9992], ["Si", 0.1661, 0.3345, 0.0086], ["Si", 0.3316, 0.6665, 0.9977], ["Si", 0.3389, 0.1641, 0.0007], ["Si", 0.4975, 0.4935, 0.0001], ["Si", 0.663, 0.8278, 0.0003], ["Si", 0.4969, 0.9951, 0.9981], ["Si", 0.6691, 0.3318, 0.9981], ["Si", 0.8322, 0.6654, 0.9982], ["Si", 0.8324, 0.1638, 0.9992], ["C", 0.1667, 0.6674, 0.0129], ["C", 0.3329, 0.9976, 0.0139], ["C", 0.169, 0.1668, 0.013], ["C", 0.3336, 0.501, 0.0137], ["C", 0.4982, 0.8306, 0.0132], ["C", 0.5026, 0.3316, 0.0134], ["C", 0.664, 0.6621, 0.013], ["C", 0.8324, 0.9975, 0.0129], ["C", 0.6661, 0.1644, 0.0124], ["C", 0.8332, 0.4991, 0.0124], ["C", 0.9968, 0.8335, 0.0135], ["C", 0.9977, 0.3322, 0.0134], ["Si", 0.167, 0.6674, 0.0533], ["Si", 0.3342, 0.9995, 0.0539], ["Si", 0.1671, 0.166, 0.0548], ["Si", 0.3341, 0.5015, 0.0547], ["Si", 0.4992, 0.8333, 0.0534], ["Si", 0.5017, 0.3332, 0.0537], ["Si", 0.6666, 0.6656, 0.0535], ["Si", 0.8322, 0.9986, 0.0535], ["Si", 0.6659, 0.1656, 0.0531], ["Si", 0.8331, 0.5002, 0.0531], ["Si", 0.9985, 0.8327, 0.0536], ["Si", 0.9985, 0.3333, 0.0546], ["C", 0.1667, 0.5, 0.0674], ["C", 0.3333, 0.8333, 0.0674], ["C", 0.1667, 1.0, 0.0674], ["C", 0.3333, 0.3333, 0.0674], ["C", 0.5, 0.6667, 0.0674], ["C", 0.5, 0.1667, 0.0674], ["C", 0.6667, 0.5, 0.0674], ["C", 0.8333, 0.8333, 0.0674], ["C", 0.6667, 1.0, 0.0674], ["C", 0.8333, 0.3333, 0.0674], ["C", 0.0, 0.6667, 0.0674], ["C", 0.0, 0.1667, 0.0674], ["Si", 0.1667, 0.5, 0.108], ["Si", 0.3333, 0.8333, 0.108], ["Si", 0.1667, 1.0, 0.108], ["Si", 0.3333, 0.3333, 0.108], ["Si", 0.5, 0.6667, 0.108], ["Si", 0.5, 0.1667, 0.108], ["Si", 0.6667, 0.5, 0.108], ["Si", 0.8333, 0.8333, 0.108], ["Si", 0.6667, 1.0, 0.108], ["Si", 0.8333, 0.3333, 0.108], ["Si", 0.0, 0.6667, 0.108], ["Si", 0.0, 0.1667, 0.108], ["C", 0.1667, 0.6667, 0.1215], ["C", 0.3333, 0.0, 0.1215], ["C", 0.1667, 0.1667, 0.1215], ["C", 0.3333, 0.5, 0.1215], ["C", 0.5, 0.8333, 0.1215], ["C", 0.5, 0.3333, 0.1215], ["C", 0.6667, 0.6667, 0.1215], ["C", 0.8333, 0.0, 0.1215], ["C", 0.6667, 0.1667, 0.1215], ["C", 0.8333, 0.5, 0.1215], ["C", 0.0, 0.8333, 0.1215], ["C", 0.0, 0.3333, 0.1215], ["Si", 0.1667, 0.6667, 0.162], ["Si", 0.3333, 0.0, 0.162], ["Si", 0.1667, 0.1667, 0.162], ["Si", 0.3333, 0.5, 0.162], ["Si", 0.5, 0.8333, 0.162], ["Si", 0.5, 0.3333, 0.162], ["Si", 0.6667, 0.6667, 0.162], ["Si", 0.8333, 0.0, 0.162], ["Si", 0.6667, 0.1667, 0.162], ["Si", 0.8333, 0.5, 0.162], ["Si", 0.0, 0.8333, 0.162], ["Si", 0.0, 0.3333, 0.162], ["C", 1.0, 0.5, 0.1754], ["C", 0.1667, 0.8333, 0.1754], ["C", 0.0, 0.0, 0.1754], ["C", 0.1667, 0.3333, 0.1754], ["C", 0.3333, 0.6667, 0.1754], ["C", 0.3333, 0.1667, 0.1754], ["C", 0.5, 0.5, 0.1754], ["C", 0.6667, 0.8333, 0.1754], ["C", 0.5, 1.0, 0.1754], ["C", 0.6667, 0.3333, 0.1754], ["C", 0.8333, 0.6667, 0.1754], ["C", 0.8333, 0.1667, 0.1754], ["Si", 1.0, 0.5, 0.216], ["Si", 0.1667, 0.8333, 0.216], ["Si", 0.0, 0.0, 0.216], ["Si", 0.1667, 0.3333, 0.216], ["Si", 0.3333, 0.6667, 0.216], ["Si", 0.3333, 0.1667, 0.216], ["Si", 0.5, 0.5, 0.216], ["Si", 0.6667, 0.8333, 0.216], ["Si", 0.5, 1.0, 0.216], ["Si", 0.6667, 0.3333, 0.216], ["Si", 0.8333, 0.6667, 0.216], ["Si", 0.8333, 0.1667, 0.216], ["C", 0.1667, 0.6667, 0.2295], ["C", 0.3333, 0.0, 0.2295], ["C", 0.1667, 0.1667, 0.2295], ["C", 0.3333, 0.5, 0.2295], ["C", 0.5, 0.8333, 0.2295], ["C", 0.5, 0.3333, 0.2295], ["C", 0.6667, 0.6667, 0.2295], ["C", 0.8333, 0.0, 0.2295], ["C", 0.6667, 0.1667, 0.2295], ["C", 0.8333, 0.5, 0.2295], ["C", 0.0, 0.8333, 0.2295], ["C", 0.0, 0.3333, 0.2295], ["H", 0.1667, 0.6667, 0.2525], ["H", 0.3333, 0.0, 0.2525], ["H", 0.1667, 0.1667, 0.2525], ["H", 0.3333, 0.5, 0.2525], ["H", 0.5, 0.8333, 0.2525], ["H", 0.5, 0.3333, 0.2525], ["H", 0.6667, 0.6667, 0.2525], ["H", 0.8333, 0.0, 0.2525], ["H", 0.6667, 0.1667, 0.2525], ["H", 0.8333, 0.5, 0.2525], ["H", 0.0, 0.8333, 0.2525], ["H", 0.0, 0.3333, 0.2525], ["O", 0.3614, 0.9231, 0.9035], ["Sc", 0.3756, 0.4618, 0.7774], ["O", 0.8388, 0.1706, 0.6224], ["O", 0.5134, 0.4764, 0.7377], ["Sc", 0.9985, 0.6494, 0.6492], ["O", 0.9829, 0.6903, 0.7311], ["O", 0.6644, 0.3232, 0.9627], ["O", 0.1851, 0.3532, 0.6241], ["O", 0.9979, 0.8486, 0.6746], ["O", 0.7575, 0.9176, 0.9125], ["O", 0.39, 0.1846, 0.7381], ["Sc", 0.7486, 0.3334, 0.6952], ["O", 0.9751, 0.9741, 0.7881], ["N", 0.0812, 0.0885, 0.9027], ["Sc", 0.3029, 0.7119, 0.8176], ["Sc", 0.8101, 0.9872, 0.7621], ["O", 0.8367, 0.6676, 0.6235], ["O", 0.1057, 0.7018, 0.8062], ["O", 0.5128, 0.503, 0.622], ["Sc", 0.8258, 0.8393, 0.6496], ["O", 0.6639, 0.6648, 0.6715], ["O", 0.2763, 0.7828, 0.733], ["O", 0.8318, 0.5279, 0.6756], ["Nd", 0.2178, 0.2378, 0.9386], ["O", 0.7508, 0.3592, 0.7381], ["O", 0.3321, 0.1602, 0.6238], ["Nd", 0.0165, 0.2667, 0.6589], ["Sc", 0.5055, 0.1657, 0.939], ["O", 0.3934, 0.2213, 0.9093], ["O", 0.7721, 0.8511, 0.7267], ["Sc", 0.1622, 0.5516, 0.7102], ["O", 0.6647, 0.1403, 0.9099], ["Sc", 0.4402, 0.9675, 0.762], ["Sc", 0.1095, 0.6939, 0.7623], ["O", 0.2806, 0.4676, 0.695], ["Sc", 0.6848, 0.0041, 0.9423], ["O", 0.0629, 0.707, 0.9125], ["O", 0.6263, 0.9928, 0.7435], ["Sc", 0.6542, 0.9393, 0.7035], ["Sc", 0.2054, 0.0894, 0.762], ["N", 0.3361, 0.6622, 0.9609], ["Sc", 0.3724, 0.3173, 0.7064], ["O", 0.019, 0.375, 0.8943], ["Sc", 0.4892, 0.6376, 0.942], ["O", 0.6962, 0.0275, 0.8511], ["O", 0.1981, 0.2772, 0.771], ["Sc", 0.3355, 0.8382, 0.6499], ["N", 0.4938, 0.0032, 0.625], ["O", 0.1614, 0.6848, 0.6774], ["O", 0.2347, 0.1188, 0.8109], ["Nd", 0.8839, 0.4591, 0.9239], ["O", 0.0936, 0.4969, 0.752], ["O", 0.9983, 0.9965, 0.623], ["O", 0.9616, 0.3699, 0.7008], ["Sc", 0.2073, 0.1257, 0.8694], ["Sc", 0.1551, 0.8469, 0.7059], ["Nd", 0.9307, 0.8452, 0.9292], ["O", 0.4726, 0.4796, 0.9654], ["O", 0.7147, 0.5043, 0.9018], ["Sc", 0.4938, 0.1655, 0.6523], ["N", 0.4885, 0.9868, 0.961], ["O", 0.8384, 0.1621, 0.9643], ["O", 0.2323, 0.9233, 0.7753], ["Sc", 0.5152, 0.4143, 0.8918], ["O", 0.5433, 0.1638, 0.7858], ["O", 0.9353, 0.1362, 0.7343], ["Sc", 0.5669, 0.3245, 0.7589], ["O", 0.1543, 0.1678, 0.6799], ["Sc", 0.1879, 0.7912, 0.8791], ["O", 0.0197, 0.0221, 0.9644], ["Sc", 0.6722, 0.0119, 0.6444], ["O", 0.1575, 0.844, 0.9658], ["O", 0.3319, 0.6811, 0.6228], ["O", 0.0047, 0.4952, 0.9647], ["Sc", 0.9749, 0.0172, 0.705], ["Nd", 0.7484, 0.629, 0.7152], ["Sc", 0.4428, 0.2413, 0.8219], ["O", 0.4816, 0.8883, 0.7976], ["O", 0.3063, 0.5317, 0.809], ["Nd", 0.8941, 0.1292, 0.8842], ["O", 0.1594, 0.8312, 0.6241], ["Nd", 0.2329, 0.4651, 0.8687], ["O", 0.6552, 0.8196, 0.9649], ["Sc", 0.107, 0.8953, 0.8122], ["O", 0.6509, 0.3278, 0.6237], ["O", 0.5113, 0.4037, 0.7934], ["Sc", 0.5388, 0.0206, 0.8772], ["Sc", 0.1649, 0.0305, 0.6504], ["O", 0.8554, 0.1658, 0.7885], ["O", 0.0786, 0.2077, 0.8472], ["O", 0.3921, 0.3291, 0.8553], ["Sc", 0.059, 0.1796, 0.8054], ["O", 0.6707, 0.8379, 0.6222], ["N", 0.5376, 0.3425, 0.6811], ["Sc", 0.9164, 0.3071, 0.7475], ["O", 0.3456, 0.1634, 0.9657], ["O", 0.1137, 0.9853, 0.7269], ["Nd", 0.4237, 0.5917, 0.656], ["O", 0.1411, 0.9195, 0.8543], ["Sc", 0.6605, 0.4915, 0.6488], ["Sc", 0.2822, 0.8063, 0.942], ["O", 0.9978, 0.5, 0.6241], ["O", 0.8329, 0.6715, 0.9637], ["O", 0.4991, 0.8303, 0.6734], ["N", 0.2948, 0.7031, 0.8594], ["O", 0.3096, 0.9932, 0.6731], ["N", 0.8267, 0.0057, 0.6737], ["Sc", 0.6382, 0.0799, 0.8148], ["O", 0.6529, 0.1373, 0.6773], ["O", 0.3917, 0.4973, 0.9069], ["O", 0.5193, 0.1302, 0.8441]]}, "definitions": "The barrier for holes is the channel's valence edge less the insulator's, and that for electrons is the insulator's conduction edge less the channel's. By our own rule, the glass's valence edge passes over one filled level for every 20 anions, which in oxides usually puts it 0.2 to 0.7 eV under the highest, and with nitrogen can put it further. Its conduction edge passes over up to as many empty levels that are spread over fewer than ten atoms.", "run_times": ["r²SCAN and HSE06 on the channel's crystal in our DFT code (8 atoms): 8 s on 16 vCPUs (Intel Xeon).", "melt, quench and vibrations of the glass with PET-MAD, 6 runs (107 atoms): 1,344 to 2,649 s each on 4 vCPUs (AMD EPYC, Intel Xeon).", "r²SCAN relaxation of the glass in our DFT code, 6 runs (107 atoms): 160 to 1,058 s each on 16 vCPUs (AMD EPYC, Intel Xeon).", "levels of the glass in our DFT code, once with HSE06 and twice with dielectric-dependent PBE0, 6 runs (107 atoms): 272 to 706 s each on 16 vCPUs (AMD EPYC, Intel Xeon).", "melt and quench of the insulator on the channel with PET-MAD, 10 runs (279 atoms): 768 to 2,705 s each on 16 vCPUs (AMD EPYC, Intel Xeon).", "r²SCAN relaxation of the stack in our DFT code, 10 runs (375 atoms): 224 to 622 s each on 16 vCPUs (AMD EPYC, Intel Xeon)."]}